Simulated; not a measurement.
{"formula": "C20H18Br2O4", "space_group": "P-1", "property": "relaxed structure and formation energy", "method": {"name": "r²SCAN+rVV10", "program": "dft", "known_error": "On molecular and organic crystals with hydrogen in our tests, none with a Hubbard U, it put 14 formation energies 0.1 eV per atom below their measured enthalpies, and made volumes 5% too small, on average. Its competing phases and elements may have used any of our builds. Put on one zero, their energies agreed within 0.13 meV per atom in nine of ten, but about one magnetic run in fifty ended in another state."}, "notes": ["The hull is built from a list of measured and predicted phases of these elements, in the same method. Most of those were relaxed by a learned potential and then loosely by DFT, which in a few left the potential's cell as it was.", "The formation energy leaves out zero-point energy, which matters with so much hydrogen.", "The cohesive energy is relative to free atoms, and not to free molecules.", "An organic compound can lie far above the hull and still keep, since its bonds change only over high barriers.", "The groups are judged by their atoms' distances, and leave out bonds to metals.", "A label such as C1 counts that element's sites, in the structure's order.", "The formation energy is relative to graphite, H₂ molecules, O₂ molecules and solid Br₂.", "Our list of phases has no other structure of this formula, so none was compared.", "In a crystal of molecules, the gap in r²SCAN+rVV10 was typically 35 to 45% narrower than by G₀W₀ in our tests."], "values": {"formation_energy_eV_per_atom": -0.189, "energy_above_hull_meV_per_atom": 208, "cohesive_energy_eV_per_atom": 4.97, "band_gap_eV": 2.95, "gap_is_direct": false, "least_direct_gap_eV": 3.07, "density_g_per_cm3": 1.77, "volume_Å3_per_atom": 10.27, "magnetic_order": "none", "covalent_groups_of_non_metals_per_formula_unit": {"C20H18Br2O4": 1}, "dimensions_of_bonding": 0, "is_polar": false, "nearest_neighbours_Å": {"C–H": 1.08, "C–O": 1.22, "C–C": 1.36, "C–Br": 2.0}, "neighbours": {"C1, C5 and C7": "3 C at 1.36 to 1.49 Å", "C2, C4, C8 and C10": "1 H at 1.08 Å and 2 C at 1.38 to 1.40 Å (C–C–C 120 to 121°)", "C3": "2 H at 1.08 and 1.09 Å (111° apart), 1 C at 1.49 Å and 1 Br at 2.00 Å (C–C–Br 110°)", "C6": "3 H at 1.09 Å and 1 O at 1.44 Å", "C9": "2 O at 1.22 and 1.34 Å (123° apart) and 1 C at 1.48 Å", "H1, H2, H3, H4, H5, H6, H7, H8 and H9": "1 C at 1.08 to 1.09 Å", "O1": "2 C at 1.34 and 1.44 Å (116° apart)", "O2": "1 C at 1.22 Å", "Br": "1 C at 2.00 Å"}, "lowest_mixture_of_other_formulas": [{"formula": "C", "share_of_atoms": 0.409}, {"formula": "(H3O)Br·2H2O", "space_group": "Cc", "share_of_atoms": 0.25, "formation_energy_eV_per_atom": -0.978, "structure_is_from": "the Materials Project"}, {"formula": "CH4", "space_group": "I-43m", "share_of_atoms": 0.227, "formation_energy_eV_per_atom": -0.258, "structure_is_from": "the Materials Project"}, {"formula": "(H3O)Br", "space_group": "R3m", "share_of_atoms": 0.114, "formation_energy_eV_per_atom": -0.827, "structure_is_from": "the Materials Project"}], "energy_above_that_mixture_meV_per_atom": 208}, "measured": ["Measured at 150 K: a = 5.669 Å, b = 7.189 Å, c = 12.362 Å, α = 75.83°, β = 80.65° and γ = 79.14° (Li and Song, CrystEngComm, 2011; COD 7210539). The relaxed volume is 5.1% smaller. In the measured cell, the relaxed fractional coordinates put every atom but H within 0.09 Å of its measured place, and every H within 0.25 Å. A measured place of H is often rough, above all where it was found with X-rays, which hardly see H and put it too near the atom that it is bonded to.", "Measured: volume 10.47 Å³/atom (100 K, diffraction).", "Measured: volume 10.37 Å³/atom (123 K, diffraction)."], "structure": {"cell": {"a": 5.485, "b": 7.103, "c": 12.241, "alpha": 75.06, "beta": 80.67, "gamma": 81.32}, "sites": [["C", "2i", 0.0031, 0.0083, 0.0539], ["C", "2i", 0.0017, 0.2167, 0.7517], ["C", "2i", 0.1062, 0.812, 0.9072], ["C", "2i", 0.1104, 0.634, 0.328], ["C", "2i", 0.1265, 0.8531, 0.1401], ["C", "2i", 0.1862, 0.8416, 0.5735], ["C", "2i", 0.3549, 0.5541, 0.3023], ["C", "2i", 0.3742, 0.7766, 0.1166], ["C", "2i", 0.4642, 0.3896, 0.3883], ["C", "2i", 0.4876, 0.6277, 0.1961], ["H", "2i", 0.0052, 0.5777, 0.4097], ["H", "2i", 0.0007, 0.8693, 0.6177], ["H", "2i", 0.1934, 0.1597, 0.7302], ["H", "2i", 0.1954, 0.6976, 0.9702], ["H", "2i", 0.1769, 0.7973, 0.4956], ["H", "2i", 0.2275, 0.8414, 0.8265], ["H", "2i", 0.2842, 0.9715, 0.5535], ["H", "2i", 0.3211, 0.4311, 0.8242], ["H", "2i", 0.4791, 0.8334, 0.0347], ["O", "2i", 0.3095, 0.6836, 0.652], ["O", "2i", 0.3619, 0.325, 0.4837], ["Br", "2i", 0.1624, 0.3153, 0.1279]], "relaxed_in": "r²SCAN+rVV10", "before_relaxation": {"source": "a measured one from the Crystallography Open Database", "space_group": "P-1", "cell": {"a": 5.669, "b": 7.189, "c": 12.362, "alpha": 75.83, "beta": 80.65, "gamma": 79.14}, "sites": [["C", "2i", 0.0053, 0.0099, 0.0523], ["C", "2i", 0.0051, 0.2163, 0.7573], ["C", "2i", 0.0991, 0.806, 0.9092], ["C", "2i", 0.1037, 0.6353, 0.3224], ["C", "2i", 0.1249, 0.8524, 0.1389], ["C", "2i", 0.1986, 0.8387, 0.5713], ["C", "2i", 0.3452, 0.555, 0.3002], ["C", "2i", 0.3681, 0.7748, 0.1188], ["C", "2i", 0.4535, 0.3915, 0.3867], ["C", "2i", 0.4788, 0.6257, 0.198], ["H", "2i", 0.0134, 0.5884, 0.3924], ["H", "2i", 0.0368, 0.8825, 0.6067], ["H", "2i", 0.1693, 0.161, 0.7412], ["H", "2i", 0.1816, 0.7118, 0.9696], ["H", "2i", 0.1842, 0.7919, 0.5049], ["H", "2i", 0.2205, 0.8336, 0.8425], ["H", "2i", 0.291, 0.9472, 0.5486], ["H", "2i", 0.356, 0.4275, 0.8172], ["H", "2i", 0.4598, 0.8244, 0.0497], ["O", "2i", 0.3224, 0.6828, 0.6505], ["O", "2i", 0.3518, 0.3318, 0.4789], ["Br", "2i", 0.1591, 0.307, 0.1289]]}}, "notes_on_the_results": {"notes": ["DFT reaches this structure both by itself and after a learned potential has taken the relaxation's first steps. No distortion of lower symmetry was looked for, except any that an order of spins or orbitals brings, so the crystal may be unstable against one.", "Its volume ends 5% smaller than in the measured structure from which it began. The calculation leaves out thermal and zero-point expansion.", "The strongest bonds, judged by their lengths, form separate C₂₀H₁₈O₄Br₂ groups, and the shortest contact between those is H–H at 2.20 Å. Between atoms other than H it is C–O at 3.19 Å.", "No moments survive from a start with parallel spins.", "The band gap is indirect, from the zone-boundary point k = (0.5, 0, 0) to the zone-boundary point k = (0, 0, 0.5). The least direct gap lies at the zone-boundary point k = (0, 0, 0.5). Here k is in the reciprocal axes of the conventional cell."]}, "run_times": {"relaxation_and_ground_state": ["The learned potential PET-MAD, first guess at the structure, which DFT may not use (44 atoms): 26 s on 4 vCPUs (Intel Xeon).", "r²SCAN+rVV10 single point, 2 runs (44 atoms, 24 k-points, spin-polarised): 6 to 12 s each on 16 vCPUs.", "r²SCAN+rVV10 relaxation, 4 runs (44 atoms): from 10 s (24 k-points, 2 steps) to 31 s (24 k-points, 13 steps) on 16 vCPUs, summing to 84 s.", "r²SCAN+rVV10 single point with band energies, 3 runs (44 atoms, 24 k-points): from 6 s (bands at 59 k-points) to 42 s (bands at 111 k-points) on 16 vCPUs, summing to 60 s.", "Together these used 45 vCPU-minutes."]}}